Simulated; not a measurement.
{"formula": "YCo2Al3", "space_group": "P6/mmm", "property": "altermagnetism and spin splitting", "method": {"name": "r²SCAN", "program": "dft", "known_error": "Its classing of a given order agreed with a second analysis for all 137 antiferromagnets in our tests, so it is as sure as the calculated order and structure."}, "notes": ["In the calculated order, spins are parallel out to 2.82 Å, and opposed in all of the Co–Co pairs at 4.00 Å and in 2/3 at 4.15 Å. The real crystal's pattern can be another.", "The remaining notes are on the crystal's structure and ground state.", "r²SCAN puts the magnetic metals Cr, Fe and Co too low in energy beside many of their compounds, so one that has been made can seem unstable, most of all where that element is among its competing phases.", "r²SCAN can give a metal moments that are too large, or that the real one lacks, and can choose the wrong order."], "caution": "The crystal's structure or ground state is in some doubt; see the notes after the results.", "structure": {"cell": {"a": 9.028, "c": 4.002}, "sites": [["Y", "1a", 0, 0, 0], ["Y", "2d", "1/3", "2/3", 0.5], ["Co", "6l", 0.1802, 0.3604, 0], ["Al", "3f", 0.5, 0, 0], ["Al", "6k", 0.2953, 0, 0.5]], "relaxed_in": "r²SCAN", "starting_structure": "a guess, made by putting other elements into another crystal's structure, and relaxing or resizing it with learned potentials"}, "values": {"is_altermagnet": false, "largest_spin_moment_within_a_sphere_μB": 0.79, "best_other_order_less_best_altermagnet_meV_per_magnetic_atom": -25}, "ground_state": {"method": "r²SCAN", "program": "dft", "energy_above_hull_meV_per_atom": 56, "magnetic_order": "antiferromagnetic", "kind_of_order_is_decided_in_this_method": false}, "notes_on_the_results": {"notes": ["It isn't an altermagnet, since a translation takes one spin's atoms to the other's, which makes the two spins' bands the same at every k-point. Of the orders that were searched, the best altermagnet lies 25 meV per Co higher. That compares the best order of each sort on the structure and k-points of the search's rougher runs, and so leaves out what each gains by relaxing.", "The remaining notes are on the crystal's structure and ground state.", "The magnetic order is undecided, since the lowest states are too close to rank with confidence."]}}